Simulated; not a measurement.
{"formula": "BiSbCl6", "space_group": "P1", "property": "electric field gradients and quadrupole couplings", "method": {"name": "r²SCAN+rVV10", "program": "dft", "known_error": "In our tests on 74 crystals, 83 quadrupole couplings of various elements lay typically 10% from the measured ones, and within 25% four times in five, though small ones can be far off."}, "notes": ["The gradients are for atoms at rest. Vzz is the tensor's principal value of largest size. A coupling is the size of eQVzz/h, for the isotope's tabulated quadrupole moment Q (Stone, IAEA, INDC(NDS)-0833, 2021, and for Bi arXiv:2503.19488). A site's number counts its element's sites in the structure's order. The gradients are calculated with harder PAW data than usual, which can change the gradients at elements other than Bi by about a tenth.", "Spin–orbit coupling is left out, which can move the gradients at and beside Bi and Sb. In our tests it moved some heavy elements' by next to nothing, and Bi's in Bi₂Se₃ by over half.", "The remaining notes are on the crystal's structure and ground state.", "Without spin–orbit coupling, the gap in r²SCAN+rVV10 of a compound of Pb, Bi or Po can be far wider than the real one, as it is in PbTe and Bi₂Te₃.", "With spin–orbit coupling a gap in r²SCAN+rVV10 is usually too narrow, so it needn't be nearer the real one than the gap without."], "caution": "The crystal's structure or ground state is in some doubt; see the notes after the results.", "values": {"sites": {"Bi": {"Vzz_1e21_V_per_m2": -20.9, "asymmetry": 0.34, "Vzz_axis": "at 65° to its shortest bond (to Cl)", "isotope": "209Bi", "quadrupole_coupling_size_MHz": 214, "highest_NQR_line_MHz": 35.2}, "Sb": {"Vzz_1e21_V_per_m2": -23.0, "asymmetry": 0.35, "isotope": "121Sb", "quadrupole_coupling_size_MHz": 302, "highest_NQR_line_MHz": 88.6}, "Cl1": {"Vzz_1e21_V_per_m2": 14.7, "asymmetry": 0.36, "isotope": "35Cl", "quadrupole_coupling_size_MHz": 29.0, "highest_NQR_line_MHz": 14.8}, "Cl2": {"Vzz_1e21_V_per_m2": 13.0, "asymmetry": 0.71, "isotope": "35Cl", "quadrupole_coupling_size_MHz": 25.7, "highest_NQR_line_MHz": 13.9}, "Cl3": {"Vzz_1e21_V_per_m2": 19.5, "asymmetry": 0.06, "isotope": "35Cl", "quadrupole_coupling_size_MHz": 38.4, "highest_NQR_line_MHz": 19.2}, "Cl4": {"Vzz_1e21_V_per_m2": 21.9, "asymmetry": 0.09, "isotope": "35Cl", "quadrupole_coupling_size_MHz": 43.3, "highest_NQR_line_MHz": 21.7}, "Cl5": {"Vzz_1e21_V_per_m2": 14.6, "asymmetry": 0.54, "isotope": "35Cl", "quadrupole_coupling_size_MHz": 28.8, "highest_NQR_line_MHz": 15.1}, "Cl6": {"Vzz_1e21_V_per_m2": 17.0, "asymmetry": 0.38, "isotope": "35Cl", "quadrupole_coupling_size_MHz": 33.5, "highest_NQR_line_MHz": 17.2}}}, "structure": {"cell": {"a": 5.525, "b": 5.758, "c": 8.477, "alpha": 108.88, "beta": 96.62, "gamma": 106.8}, "sites": [["Bi", "1a", 0, 0, 0], ["Sb", "1a", 0.9864, 1.0505, 0.506], ["Cl", "1a", 0.1258, 0.3788, 0.8963], ["Cl", "1a", 0.193, 0.3447, 0.3041], ["Cl", "1a", 0.5461, 1.0242, 0.9839], ["Cl", "1a", 0.411, 0.0333, 0.5504], ["Cl", "1a", 0.8416, 0.6981, 0.623], ["Cl", "1a", 0.8132, 0.7033, 0.2236]], "relaxed_in": "r²SCAN+rVV10", "starting_structure": "a calculated one from the Open Quantum Materials Database"}, "ground_state": {"method": "r²SCAN+rVV10", "program": "dft", "energy_above_hull_meV_per_atom": 47, "magnetic_order": "none"}, "notes_on_the_results": {"notes": ["By Löwdin's projections, Bi's p orbital along the axis of Vzz holds 0.65 electrons, and the two across it 0.59 each on average. These counts move charge from anions to cations, so they compare only between sites with like neighbours, and to about 0.03 electron. In our tests an imbalance of under 0.2 electron followed the gradient poorly.", "The remaining notes are on the crystal's structure and ground state.", "The crystal's relaxation moved far from the starting structure."]}, "run_times": {"this_property": ["r²SCAN+rVV10 single point with electric field gradients (8 atoms, 168 k-points, 800 eV cutoff): 36 s on 16 vCPUs (Intel Xeon).", "r²SCAN+rVV10 single point (8 atoms, 168 k-points): 19 s on 16 vCPUs (Intel Xeon).", "Together these used 15 vCPU-minutes."]}}